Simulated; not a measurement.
{"material": "amorphous SiO₂/largely crystalline HfO₂ with an oxide layer of 50% Ag and 50% Sr, at 10.9×10¹⁴ cations/cm²", "family": "thinner and thicker dipole layers between amorphous silica and largely crystalline hafnia", "design": {"dopant": "Ag", "codopant": "Sr", "share": 50, "cations": 12}, "added_cations_1e14_per_cm2": {"Ag": 5.44, "Sr": 5.44}, "method": "Learned potentials made this structure. NEP89 quenched the two films, and PET-MAD relaxed them, and then, with every mass set to 25 u, melted the middle of the stack at 5000 K, held it at 3200 K for 4.5 ps, cooled it to 1400 K in 9 ps and then to 100 K, and relaxed it. r²SCAN at 500 eV (PAW, Γ point, dipole correction) then relaxed it for up to 12 steps, towards 0.12 eV/Å. Atoms tagged 0 stayed where the potentials put them, and those tagged 2 moved as one body. The undoped stacks' and crystalline oxides' values were calculated beforehand in the DFT code, with the same PAW files. A threshold shift is the vacuum step of a blank, which is the same stack with a layer of HfO₂, less this stack's. The blank's layer has as many cations as this one. What HSE06 adds to the blank is taken from a blank with eight. No cell was tested for whether bonds still join the silica to the hafnia.", "check_against_measurements": "At this dose the method failed its check. With La, Al and Y, mean shifts from the blank were 0.37 V off, where predicting no shift gives 0.29, though the three came out in the measured order. From the stack with no layer, which wasn't the check's zero, they were 0.20 V off. The measured values were interpolated or scaled from other doses, and the other elements and quantities are unchecked at this one. No measured shift was compared for Ag. Measured with Sr alone, in other stacks: the most negative of five caps of unknown dose (Kirsch et al., Applied Physics Letters, 2008), whose shifts were 0.25 to 0.6 V in size (Sivasubramani et al., VLSI Symposium 2007).", "limits": "There is no silicon channel, gate metal or fixed charge, and the layer was put at the interface by hand. The potentials have no explicit long-range electrostatics. PET-MAD's energies favour large dipoles more than r²SCAN's do, so it probably exaggerates differences between layers. The slab's free faces can set its gap. The melt's height is fixed by an assumed volume for each oxide, which the added thickness mostly repeats.", "note": "This is one small glass. Its step scatters from glass to glass by 0.6 to 1.2 V, depending on the layer, so only the mean of many is a prediction. A state's shares are as the DFT code divides it among the atoms, and another division would give other shares.", "zero_of_the_shifts": "The blank only adds HfO₂ to HfO₂, which should shift nothing, yet its vacuum step lies 0.41 ± 0.05 V from that of the stack with no layer, for an unknown cause. So the zero of these shifts is unsure by about that much, and those from the blank were mostly more negative than the measured ones.", "threshold_shift_of_all_cells_V": {"mean": -1.502, "standard_error": 0.084, "cells": 121, "mean_from_the_stack_with_no_layer": -1.075}, "r2SCAN": {"vacuum_step_hafnia_less_silica_eV": -0.439, "slab_gap_eV": 0.872, "highest_filled_state_shares": {"O": 0.54, "Si": 0.0, "Hf": 0.03, "Ag": 0.43, "Sr": 0.0}, "lowest_empty_state_shares": {"O": 0.31, "Si": 0.02, "Hf": 0.0, "Ag": 0.65, "Sr": 0.01}, "threshold_shift_V": -1.317, "largest_force_left_eV_per_angstrom": 0.115, "dopants": {"Ag": {"effective_coordination_number": 2.76, "oxygen_bond_angstrom": 2.266, "share_of_its_oxygens_on_Si": 0.43, "share_of_its_oxygens_on_Hf": 0.5}, "Sr": {"effective_coordination_number": 5.85, "oxygen_bond_angstrom": 2.557, "share_of_its_oxygens_on_Si": 0.43, "share_of_its_oxygens_on_Hf": 0.52}}, "Si_O_Si_bridges": 44, "oxygens_on_one_Si": 8, "O_O_bonds": 0}, "structure_from_the_learned_potentials": {"cell_angstrom": [10.5, 10.5, 30.0], "elements": "O O O O O O O O O Si O O Si Si O Si Si Si O O O O O O O Si O O O O O Si O O O O O O O O O O Si Si Si O Si O O O Si O O O Si Si O O Si Si Si O Si O Si Si O O Si O Si Si O Hf O O Hf Hf Hf O O Hf Hf O O O O Hf O O O O Hf Hf Hf Hf Hf O O O O Hf Hf O O O Hf O Hf O O O Hf Hf O O Hf O O Hf O Hf O O O Hf Hf O O O O O O Hf O O O O O O O O O O Ag Sr O O O O Ag Sr O Ag Ag O O Sr Ag Ag O Sr O Sr Sr", "tags": "011011101101010001010010001001110010000111001101111111010001000001001111211122121221111211221111112221122222122211212222221212211111221222121111111111111111111111111", "positions_angstrom": [[2.528, 2.356, 7.856], [3.401, 9.548, 9.726], [0.944, 9.548, 9.963], [9.384, 2.866, 5.583], [4.959, 9.505, 14.674], [1.357, 3.77, 12.399], [1.104, 1.176, 12.511], [5.701, 1.542, 8.241], [7.294, 2.253, 10.252], [2.164, 8.485, 9.812], [9.777, 0.232, 5.853], [2.3, 7.544, 11.152], [1.121, 2.605, 8.63], [0.958, 0.852, 14.09], [4.651, 5.591, 5.314], [5.046, 5.304, 8.468], [5.757, 1.38, 6.629], [9.834, 9.546, 9.864], [10.267, 6.33, 7.669], [7.559, 1.252, 12.698], [6.161, 8.542, 7.971], [0.676, 4.146, 8.474], [3.984, 10.197, 12.271], [8.3, 8.687, 6.302], [2.06, 7.514, 8.454], [2.782, 2.344, 6.238], [4.824, 1.346, 10.545], [6.246, 7.569, 5.528], [6.214, 5.723, 7.436], [9.639, 5.289, 14.569], [9.035, 0.193, 10.677], [2.234, 7.13, 12.737], [2.756, 3.814, 5.55], [6.211, 10.37, 6.154], [9.557, 2.603, 11.583], [10.495, 1.789, 7.789], [9.468, 9.701, 8.308], [2.093, 6.323, 6.144], [4.251, 1.66, 6.016], [5.727, 9.167, 10.476], [1.258, 2.208, 10.166], [7.207, 7.063, 10.086], [6.706, 8.83, 6.474], [8.045, 3.649, 6.17], [4.488, 10.225, 10.741], [2.725, 8.379, 13.688], [3.29, 5.213, 6.132], [8.716, 6.393, 12.26], [0.771, 2.093, 15.119], [4.846, 6.676, 9.358], [3.664, 9.734, 13.798], [5.381, 3.934, 9.411], [9.505, 8.076, 10.438], [0.694, 6.907, 13.236], [1.117, 7.121, 7.183], [8.332, 1.53, 11.311], [1.428, 1.684, 5.589], [7.371, 4.934, 5.342], [9.78, 4.975, 8.435], [0.712, 2.512, 11.678], [6.162, 5.963, 5.831], [6.855, 2.518, 6.193], [9.676, 9.382, 6.737], [8.59, 4.231, 7.61], [10.389, 1.69, 6.157], [5.972, 7.895, 9.46], [3.717, 4.89, 7.662], [0.492, 8.458, 6.492], [8.667, 6.73, 10.684], [9.247, 5.433, 9.888], [5.798, 2.331, 9.627], [9.597, 6.616, 13.64], [3.513, 9.125, 24.686], [3.4, 4.297, 18.562], [10.468, 2.767, 20.716], [3.509, 5.44, 21.037], [1.764, 2.724, 24.256], [1.765, 7.974, 24.254], [0.045, 4.125, 19.143], [7.016, 6.684, 24.623], [1.968, 2.775, 19.147], [3.513, 5.31, 23.156], [5.264, 7.973, 24.255], [5.304, 0.409, 18.9], [1.778, 10.324, 19.314], [3.138, 5.877, 13.215], [6.99, 5.984, 20.922], [0.018, 0.06, 23.155], [8.382, 8.406, 19.592], [8.942, 2.818, 18.716], [0.012, 3.875, 24.68], [5.263, 9.44, 22.867], [1.582, 1.406, 20.574], [5.465, 1.659, 20.555], [5.101, 6.65, 20.417], [10.329, 9.48, 18.939], [9.667, 1.942, 16.994], [5.534, 8.351, 19.387], [0.015, 6.686, 24.622], [3.516, 1.435, 24.629], [1.765, 4.189, 22.864], [7.015, 9.662, 18.812], [3.717, 9.567, 19.299], [8.767, 9.444, 22.863], [1.766, 1.462, 22.674], [8.768, 6.715, 22.668], [8.764, 2.722, 24.249], [0.015, 9.127, 24.68], [8.718, 1.659, 20.481], [7.012, 3.873, 24.676], [5.261, 1.461, 22.668], [7.016, 1.434, 24.619], [8.922, 6.743, 20.5], [1.759, 6.656, 20.566], [5.264, 6.712, 22.671], [8.708, 0.366, 18.767], [5.263, 2.723, 24.25], [8.764, 4.192, 22.861], [8.77, 1.464, 22.667], [0.014, 5.309, 23.154], [1.767, 6.711, 22.671], [7.015, 0.057, 23.154], [10.384, 0.246, 20.983], [3.514, 3.876, 24.682], [3.315, 9.209, 17.434], [7.013, 5.309, 23.154], [3.514, 0.058, 23.16], [4.802, 5.813, 18.63], [6.318, 5.648, 15.791], [8.062, 1.854, 15.837], [3.304, 7.954, 20.443], [3.567, 0.575, 20.984], [1.767, 9.438, 22.862], [8.766, 7.976, 24.251], [7.053, 0.232, 20.951], [3.514, 6.684, 24.626], [0.015, 1.434, 24.626], [5.262, 4.19, 22.86], [0.049, 5.452, 21.047], [7.015, 9.125, 24.679], [0.203, 3.668, 17.156], [4.677, 3.072, 19.45], [7.107, 8.959, 16.988], [1.695, 5.484, 18.917], [8.857, 3.305, 13.896], [5.053, 7.764, 16.568], [3.254, 3.772, 16.724], [10.336, 8.125, 17.579], [7.101, 2.811, 20.711], [2.52, 0.254, 14.52], [4.969, 5.328, 14.252], [0.985, 8.79, 15.714], [9.044, 5.55, 18.91], [6.862, 4.279, 18.843], [6.966, 3.691, 15.936], [9.046, 7.815, 14.549], [0.333, 0.359, 17.28], [2.606, 1.352, 16.967], [6.082, 2.832, 13.334], [3.602, 3.832, 12.168], [0.263, 7.951, 20.349], [8.54, 6.72, 16.717], [10.303, 10.302, 14.351], [7.798, 10.055, 14.651], [1.447, 4.372, 14.981]]}, "structure_after_r2SCAN": {"cell_angstrom": [10.5, 10.5, 30.0], "elements": "O O O O O O O O O Si O O Si Si O Si Si Si O O O O O O O Si O O O O O Si O O O O O O O O O O Si Si Si O Si O O O Si O O O Si Si O O Si Si Si O Si O Si Si O O Si O Si Si O Hf O O Hf Hf Hf O O Hf Hf O O O O Hf O O O O Hf Hf Hf Hf Hf O O O O Hf Hf O O O Hf O Hf O O O Hf Hf O O Hf O O Hf O Hf O O O Hf Hf O O O O O O Hf O O O O O O O O O O Ag Sr O O O O Ag Sr O Ag Ag O O Sr Ag Ag O Sr O Sr Sr", "tags": "011011101101010001010010001001110010000111001101111111010001000001001111211122121221111211221111112221122222122211212222221212211111221222121111111111111111111111111", "positions_angstrom": [[2.528, 2.356, 7.856], [3.411, 9.573, 9.618], [0.954, 9.572, 9.932], [9.384, 2.866, 5.583], [4.954, 9.483, 14.522], [1.333, 3.664, 12.352], [1.074, 1.03, 12.34], [5.701, 1.542, 8.241], [7.305, 2.255, 10.186], [2.17, 8.518, 9.764], [9.777, 0.232, 5.853], [2.314, 7.559, 11.07], [1.121, 2.605, 8.63], [0.866, 0.675, 13.901], [4.651, 5.591, 5.314], [5.046, 5.304, 8.468], [5.757, 1.38, 6.629], [9.847, 9.518, 9.854], [10.267, 6.33, 7.669], [7.452, 1.162, 12.568], [6.161, 8.542, 7.971], [0.676, 4.146, 8.474], [3.884, 10.132, 12.169], [8.3, 8.687, 6.302], [2.06, 7.514, 8.454], [2.782, 2.344, 6.238], [4.817, 1.361, 10.545], [6.246, 7.569, 5.528], [6.214, 5.723, 7.436], [9.629, 5.192, 14.44], [9.002, 0.138, 10.642], [2.26, 7.01, 12.6], [2.756, 3.814, 5.55], [6.211, 10.37, 6.154], [9.531, 2.532, 11.527], [10.495, 1.789, 7.789], [9.468, 9.701, 8.308], [2.093, 6.323, 6.144], [4.251, 1.66, 6.016], [5.707, 9.169, 10.46], [1.276, 2.172, 10.134], [7.217, 7.086, 10.059], [6.706, 8.83, 6.474], [8.045, 3.649, 6.17], [4.461, 10.224, 10.683], [2.827, 8.17, 13.618], [3.29, 5.213, 6.132], [8.689, 6.329, 12.193], [0.651, 1.939, 14.878], [4.849, 6.672, 9.361], [3.627, 9.622, 13.69], [5.365, 3.935, 9.417], [9.555, 8.034, 10.41], [0.727, 6.787, 13.119], [1.117, 7.121, 7.183], [8.297, 1.475, 11.248], [1.428, 1.684, 5.589], [7.371, 4.934, 5.342], [9.78, 4.975, 8.435], [0.68, 2.419, 11.628], [6.162, 5.963, 5.831], [6.855, 2.518, 6.193], [9.676, 9.382, 6.737], [8.59, 4.231, 7.61], [10.389, 1.69, 6.157], [5.967, 7.897, 9.452], [3.717, 4.89, 7.662], [0.492, 8.458, 6.492], [8.67, 6.718, 10.643], [9.229, 5.407, 9.872], [5.798, 2.335, 9.614], [9.616, 6.521, 13.532], [3.362, 8.936, 24.304], [3.282, 4.151, 18.254], [10.33, 2.582, 20.375], [3.358, 5.248, 20.632], [1.613, 2.536, 23.874], [1.613, 7.784, 23.871], [-0.081, 3.964, 18.828], [6.865, 6.495, 24.24], [1.854, 2.623, 18.831], [3.362, 5.12, 22.773], [5.113, 7.784, 23.872], [5.139, 0.234, 18.515], [1.647, 10.142, 18.98], [3.157, 5.702, 12.887], [6.845, 5.815, 20.536], [-0.134, -0.129, 22.773], [8.241, 8.235, 19.224], [8.804, 2.673, 18.394], [-0.139, 3.686, 24.297], [5.112, 9.251, 22.484], [1.436, 1.229, 20.221], [5.314, 1.472, 20.188], [4.955, 6.484, 20.063], [10.184, 9.323, 18.624], [9.546, 1.769, 16.706], [5.394, 8.176, 19.016], [-0.136, 6.497, 24.24], [3.364, 1.246, 24.246], [1.614, 4.0, 22.482], [6.876, 9.507, 18.48], [3.574, 9.38, 18.963], [8.615, 9.255, 22.48], [1.615, 1.273, 22.292], [8.616, 6.526, 22.286], [8.613, 2.534, 23.866], [-0.136, 8.938, 24.298], [8.571, 1.491, 20.128], [6.86, 3.684, 24.293], [5.11, 1.272, 22.286], [6.864, 1.245, 24.237], [8.783, 6.58, 20.148], [1.61, 6.5, 20.197], [5.113, 6.523, 22.288], [8.56, 0.221, 18.38], [5.111, 2.534, 23.867], [8.612, 4.003, 22.479], [8.618, 1.275, 22.284], [-0.138, 5.12, 22.772], [1.616, 6.522, 22.288], [6.863, -0.132, 22.771], [10.224, 0.064, 20.597], [3.363, 3.687, 24.299], [3.152, 8.989, 17.107], [6.862, 5.12, 22.771], [3.363, -0.131, 22.777], [4.672, 5.669, 18.259], [6.233, 5.468, 15.498], [7.928, 1.715, 15.552], [3.174, 7.783, 20.113], [3.428, 0.392, 20.608], [1.616, 9.248, 22.48], [8.614, 7.787, 23.868], [6.899, 0.041, 20.551], [3.363, 6.495, 24.243], [-0.137, 1.245, 24.243], [5.11, 4.001, 22.477], [-0.082, 5.272, 20.666], [6.864, 8.936, 24.297], [0.082, 3.49, 16.849], [4.553, 2.896, 19.089], [6.994, 8.775, 16.665], [1.561, 5.338, 18.534], [8.821, 3.222, 13.801], [4.939, 7.576, 16.336], [3.189, 3.603, 16.41], [10.258, 7.93, 17.312], [6.948, 2.618, 20.372], [2.416, 0.078, 14.352], [4.871, 5.242, 14.011], [0.916, 8.594, 15.488], [8.919, 5.386, 18.568], [6.737, 4.119, 18.507], [6.834, 3.529, 15.684], [9.077, 7.727, 14.415], [0.218, 0.188, 16.975], [2.524, 1.188, 16.734], [6.024, 2.734, 13.181], [3.536, 3.681, 11.838], [0.112, 7.788, 20.03], [8.427, 6.592, 16.484], [10.216, 10.119, 14.09], [7.682, 9.884, 14.452], [1.379, 4.233, 14.83]]}, "run_times": ["melt and quench of 2 cells with the learned potential PET-MAD, 64 runs (165 atoms): 2,866 to 7,043 s each on 4 vCPUs (AMD EPYC, Intel Xeon).", "r²SCAN relaxation, 124 runs (165 atoms): 115 to 1,288 s each on 16 vCPUs (AMD EPYC, Intel Xeon).", "HSE06 single point, 4 runs (165 atoms): 513 to 999 s each on 16 vCPUs (AMD EPYC, Intel Xeon)."]}